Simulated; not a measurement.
{"formula": "CuAuZn2", "space_group": "Fm-3m", "property": "orbital make-up of the electronic states", "method": {"name": "r²SCAN, with Löwdin's projections of the states", "program": "our DFT code", "known_error": "In our tests on 61 crystals, our DFT code and VASP agreed within 0.05 eV on a centre and 1 point on a share nine times in ten, but another choice of orbitals often changes a share by 10 to 60% of itself, and typically moves a centre by 0.1 eV, or by 0.3 for an early metal's d and 0.7 for a metal's p."}, "notes": ["Our DFT code projects the states on free atoms' orbitals, made orthogonal by Löwdin's method, and our own script averages over energy, so counts and shares are approximate.", "A shell's centre is the mean energy of the middle 80% of its filled states, over all its element's atoms, and its marks are the means around their 10% and 90% points. Its count includes its share of the bonds, so a formally empty shell has one too.", "In our tests against measurement (in arXiv:1505.05245 and arXiv:2007.11150), r²SCAN put the d states of Zn and Cd 1.6 to 3.2 eV too high.", "Energies are from the Fermi level, and states are counted down to −12 eV, or −17 for Zn 3d. A shell may have gaps between its marks, so its centre is a mean and needn't be a level. Weight in a distant band can pull a mark far out, and the centre too.", "Densities of states are of both spins, and are converged to about 5%, except beside narrow peaks and in dips. Those at the Fermi level are averaged over about 0.1 eV, so beside a steep edge they take in its tail.", "These states are calculated without spin–orbit coupling, which would split Au 5d.", "The remaining notes are on the crystal's structure and ground state.", "A real form can lie above another if it is made at high pressure or temperature. DFT can also misrank two forms, as r²SCAN puts rutile above anatase, and hcp Co above bcc."], "caution": "Some of these results are doubtful; see the notes after them.", "values": {"filled_shells": {"Cu 3d": {"electrons_per_atom": 9.8, "centre_eV": -3.17, "lower_mark_eV": -4.3, "upper_mark_eV": -2.5}, "Au 5d": {"electrons_per_atom": 9.8, "centre_eV": -5.51, "lower_mark_eV": -7.6, "upper_mark_eV": -3.9}, "Zn 3d": {"electrons_per_atom": 10.0, "centre_eV": -7.86, "lower_mark_eV": -8.3, "upper_mark_eV": -6.8}}, "states_at_the_fermi_level_per_eV_per_atom": 0.23, "mean_states_per_eV_per_atom_in_ranges_from_the_fermi_level": {"−1.5 to 0 eV": 0.28, "−0.3 to 0 eV": 0.24, "0 to 0.3 eV": 0.23, "0 to 1.5 eV": 0.19}, "shares_at_the_fermi_level_percent": {"Cu 3d": 7, "Au 5d": 6, "Zn 3d": 1, "the rest": 86}, "states_at_the_fermi_level_per_eV_per_atom_of_its_element": {"Cu 3d": 0.064, "Au 5d": 0.055, "Zn 3d": 0.005}}, "structure": {"cell": {"a": 6.094}, "sites": [["Cu", "4a", 0, 0, 0], ["Au", "4b", 0.5, 0.5, 0.5], ["Zn", "8c", 0.25, 0.25, 0.25]], "relaxed_in": "r²SCAN", "starting_structure": "a measured one from the Crystallography Open Database"}, "ground_state": {"method": "r²SCAN", "program": "our DFT code", "energy_above_hull_meV_per_atom": 15, "magnetic_order": "none"}, "notes_on_the_results": {"notes": ["Within 1.5 eV of the Fermi level the density of states, per eV and atom and averaged over about 0.1 eV, is highest (0.34) at the lower end of that range. Within 1.5 eV of the Fermi level it is lowest (0.15) at the upper end of that range.", "The rest of the states lies in shells that aren't named, such as most elements' outer s, or in no orbital, as between the atoms. At the Fermi level it is so large that the named shells are a poor description. Most metals' empty p shells aren't projected on, so their neighbours' counts and shares take in part of that weight.", "The remaining notes are on the crystal's structure and ground state.", "The crystal lies 15 meV per atom above another structure of this formula, one from Alexandria in space group I-4m2."]}, "run_times": {"this_property": ["Our DFT code, r²SCAN single point with density of states (4 atoms, 10×10×10 k-mesh, 19×19×19 k-mesh for the density of states): 10 s on 4 vCPUs (AMD EPYC)."]}}